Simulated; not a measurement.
{"formula": "AgCd3(CO3)4", "space_group": "C2", "property": "relaxed structure and formation energy", "method": {"name": "r²SCAN", "program": "dft", "known_error": "On oxides and halides in our tests, it missed measured formation enthalpies by 0.07 eV per atom and volumes by 1% on average. Its competing phases and elements may have used any of our builds. Put on one zero, their energies agreed within 0.13 meV per atom in nine of ten, but about one magnetic run in fifty ended in another state."}, "notes": ["A learned potential took the relaxation's first steps, and DFT finished it. No distortion of lower symmetry was looked for, except any that an order of spins or orbitals brings, so the crystal may be unstable against one.", "The hull is built from a list of measured and predicted phases of these elements, in the same method. Most of those were relaxed by a learned potential and then loosely by DFT, which in a few left the potential's cell as it was.", "In our tests the cohesive energies of 22 transition metals missed by 0.4 eV per atom on average, and a compound carries its elements' errors in proportion.", "The states at the Fermi level are averaged over about 0.1 eV.", "A label such as Cd1 counts that element's sites, in the structure's order.", "The formation energy is relative to fcc Ag, hcp Cd, graphite and O₂ molecules.", "Our list of phases has no other structure of this formula, so none was compared.", "Without a U, r²SCAN can turn an insulating oxide or halide with moments into a metal.", "r²SCAN can give a metal moments that are too large, or that the real one lacks, and can choose the wrong order."], "caution": "Some of these results are doubtful; see the notes after them.", "values": {"formation_energy_eV_per_atom": -1.315, "energy_above_hull_meV_per_atom": 46, "cohesive_energy_eV_per_atom": 4.85, "band_gap_eV": 0.0, "states_at_fermi_level_per_eV_per_atom": 0.15, "unenhanced_sommerfeld_coefficient_mJ_per_K2_per_mol_of_atoms": 0.36, "density_g_per_cm3": 4.76, "volume_Å3_per_atom": 11.96, "magnetic_order": "ferromagnetic", "kind_of_order_is_decided_in_this_method": true, "net_moment_μB_per_formula_unit": 1.0, "dimensions_of_bonding": 3, "is_polar": true, "nearest_neighbours_Å": {"C–O": 1.27, "Cd–O": 2.23, "Ag–O": 2.35}, "neighbours": {"Ag": "6 O (2 at 2.35, 2 at 2.44 and 2 at 2.52 Å) [distorted AgO₆ trigonal prism]", "Cd1 and Cd2": "6 O at 2.23 to 2.32 Å [CdO₆ octahedron, angles 71 to 110°]", "C1, C2 and C3": "3 O at 1.27 to 1.29 Å", "O1, O2, O3 and O6": "1 C at 1.27 to 1.28 Å and 2 Cd at 2.29 to 2.32 Å", "O4, O5 and O7": "1 C at 1.28 to 1.29 Å, 1 Cd at 2.23 to 2.27 Å and 1 Ag at 2.35 to 2.52 Å"}, "shortest_distances_of_other_pairs_Å": {"Cd–Cd": 3.73, "Ag–Cd": 3.94}, "lowest_mixture_of_other_formulas": [{"formula": "CdCO3", "space_group": "R-3c", "share_of_atoms": 0.75, "formation_energy_eV_per_atom": -1.508, "structure_is_from": "the Materials Project"}, {"formula": "Ag2CO3", "space_group": "P2_1/m", "share_of_atoms": 0.15, "formation_energy_eV_per_atom": -0.85, "structure_is_from": "the Materials Project"}, {"formula": "CO2", "space_group": "Pa-3", "share_of_atoms": 0.075, "formation_energy_eV_per_atom": -1.365, "structure_is_from": "the Materials Project"}, {"formula": "O2", "space_group": "C2/m", "share_of_atoms": 0.025, "formation_energy_eV_per_atom": -0.028, "structure_is_from": "the Materials Project"}], "energy_above_that_mixture_meV_per_atom": 46}, "structure": {"cell": {"a": 7.942, "b": 9.998, "c": 6.432, "beta": 110.46}, "sites": [["Ag", "2a", 0, 0, 0], ["Cd", "2a", 0, 0.4914, 0], ["Cd", "4c", 0.2403, 0.7747, 0.5222], ["C", "2b", 0, 0.0373, 0.5], ["C", "2b", 0, 0.5129, 0.5], ["C", "4c", 0.2394, 0.7484, 0.0233], ["O", "2b", 0, 0.6409, 0.5], ["O", "2b", 0, 0.9094, 0.5], ["O", "4c", 0.0607, 0.4483, 0.3687], ["O", "4c", 0.074, 0.1, 0.3804], ["O", "4c", 0.1759, 0.8118, 0.155], ["O", "4c", 0.1988, 0.3139, 0.1033], ["O", "4c", 0.2387, 0.62, 0.0209]], "relaxed_in": "r²SCAN", "before_relaxation": {"source": "a calculated one from the Alexandria database", "space_group": "R32", "cell": {"a": 10.153, "c": 8.466}, "sites": [["Ag", "3a", 0, 0, 0], ["Cd", "9d", 0.5226, 0, 0], ["C", "3b", 0, 0, 0.5], ["C", "9e", 0.475, 0, 0.5], ["O", "9e", 0.602, 0, 0.5], ["O", "9e", 0.8724, 0, 0.5], ["O", "18f", 0.0145, 0.2052, 0.8276]]}}, "notes_on_the_results": {"notes": ["The crystal's relaxation began in space group R32 with 20 atoms in the primitive cell, and didn't keep that symmetry.", "Through its 6 O, Ag shares corners with 6 Cd and 6 C. Through its 6 O, each Cd shares edges with 2 Cd, and corners with 2 Ag and 6 C. Through their 3 O, C1 and C3 each share corners with 2 Ag and 4 Cd. Through its 3 O, C2 shares corners with 6 Cd.", "The starting structure's symmetry leaves electrons in a partly filled degenerate level, so strains that split it were tried too, and led to this state.", "Its Fermi level lies about 0.4 eV below a gap of about 3.0 eV, with 1 hole between them for every 20 atoms. A functional without exact exchange, or a high symmetry, can spread out a carrier that the real crystal traps."]}, "run_times": {"relaxation_and_ground_state": ["The learned potential PET-MAD, first guess at the structure, which DFT may not use (20 atoms): 10 s on 4 vCPUs (AMD EPYC).", "r²SCAN single point, 4 runs (20 atoms): from 26 s (5×5×5 k-mesh, light settings) to 45 s (5×5×5 k-mesh, spin-polarised, light settings) on 4 vCPUs (Intel Xeon), summing to 2.6 min.", "r²SCAN single point, 16 runs (spin-polarised): from 8 s (20 atoms, 144 k-points, light settings) to 2.6 min (80 atoms, 48 k-points, light settings) on 16 vCPUs, summing to 11 min.", "r²SCAN relaxation, 4 runs (spin-polarised): from 17 s (20 atoms, 160 k-points, 5 steps) to 2.2 min (20 atoms, 160 k-points, 11 steps) on 16 vCPUs, summing to 5.2 min.", "r²SCAN single point with band energies, 2 runs (20 atoms, 384 k-points, spin-polarised): 79 s (bands at 20 k-points) and 1.7 min (bands at 301 k-points) on 16 vCPUs (Intel Xeon).", "Together these used 5.3 vCPU-hours."]}}